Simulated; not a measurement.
{"material": "amorphous Ta₇₇Si₂₃ oxide", "family": "optical oxide films and glasses", "design": {"base": "Ta", "second": "Si", "second_percent": 23, "third": null, "third_percent": 0, "fourth": null, "fourth_percent": 0}, "nominal_atomic_percent": {"O": 70.46, "Si": 6.79, "Ta": 22.75}, "method": "One cell of this glass, which learned potentials quenched from the melt and DFT then relaxed. One cell's values scatter about the glass's. Springs kept the hot anions from pairing. So fast a quench leaves more disorder than a real glass has, and the composition may really crystallise or unmix. VASP then calculated the cells in r²SCAN+rVV10 at one k-point, without spin. A cell counts as relaxed if no force is over 0.15 eV/Å. A learned potential proposes how the ions follow a strain or a field, and directions in which it slides are pinned. That can leave one cell's modulus a fifth too high. The moduli are Voigt's averages, an upper bound. Neighbours are counted within 1.32 times the cation's usual distance to its three nearest anions, and their means are over the cations. The mean bond length averages each kind of bond's median. The formation energy is from the elements' crystals and molecules, whose runs had their own cutoff and k-meshes, with no correction. The electrons' responses are plain r²SCAN's. The spectrum is of independent electrons on a finer mesh, with the empty bands raised by HSE06's shift. Tauc's line is fitted where α is 30,000 to 200,000 per cm, and no gap is given where it ends well below the cells' lowest transitions. The index is at 633 nm, from ε∞ in a finite field, with that spectrum's dispersion.", "check_against_measurements": {"summary": "Against measurements on dense films and bulk glasses of oxides and oxynitrides, this method's mean error, and its root-mean-square error in a change, were: density 1% low and 5% (45 cases); Young's modulus 18% low and 21% (29 cases); index 1% high and 3% (34 cases); dielectric constant κ 3% low and 37% (76 cases); Tauc gap 13% low and 23% (31 cases, and 1 with no value). Over amorphous materials of all sorts, they were 1% high and 2% for 50 bond lengths, and 1% high and 13% for 53 coordination numbers. No formation energy or thermal conductivity was compared.", "properties": {"density": {"bar": "met", "least_change_taken_as_resolved": "12%"}, "Young's modulus": {"bar": "missed, with an error in a change of 21% (23% among films), against a bar of 11% and 64% for predicting no change", "least_change_taken_as_resolved": "26%"}, "refractive index": {"bar": "missed, with an error in a change of 4.1% among films, against a bar of 3.5% and 19% for predicting no change", "least_change_taken_as_resolved": "7%"}, "dielectric constant κ": {"bar": "missed, with an error in a change of 37% (45% among films), against a bar of 15% and 90% for predicting no change", "least_change_taken_as_resolved": "57%"}, "Tauc gap": {"bar": "missed, with an error in a change of 23%, against a bar of 9% and 39% for predicting no change", "least_change_taken_as_resolved": "26%"}, "mean bond length": {"bar": "missed, with an error in a change of 2.7% among films, against a bar of 2% and 22% for predicting no change", "least_change_taken_as_resolved": "4%"}, "mean coordination number": {"bar": "missed, with an error in a change of 13% (15% among films), against a bar of 10% and 69% for predicting no change", "least_change_taken_as_resolved": "17%"}}}, "atoms_in_the_cell": {"O": 72, "Si": 6, "Ta": 24}, "density_g_per_cm3": 6.677, "youngs_modulus_gpa": 79.717, "mean_coordination": 5.133, "mean_bond_length_angstrom": 1.891, "formation_energy_ev_per_atom": -2.985, "bulk_modulus_gpa": 51.002, "shear_modulus_gpa": 32.157, "failures": [], "structure_from_the_learned_potential": {"cubic_cell_side_angstrom": 11.262, "positions_angstrom": {"O": [[3.199, 8.018, 1.121], [0.434, 2.141, 10.311], [0.91, 10.086, 3.643], [8.116, 0.468, 1.198], [3.617, 9.601, 3.63], [10.861, 11.205, 1.226], [2.929, 0.516, 5.013], [9.728, 4.954, 5.008], [9.44, 2.257, 6.444], [8.834, 2.682, 4.045], [5.088, 5.942, 1.356], [6.315, 9.246, 8.065], [1.011, 5.653, 0.909], [0.703, 10.834, 9.99], [8.651, 10.447, 8.211], [2.873, 0.923, 10.667], [4.71, 1.911, 7.122], [3.186, 9.744, 8.599], [0.72, 8.495, 8.582], [4.104, 5.288, 6.154], [0.068, 1.234, 4.969], [0.518, 4.324, 9.274], [2.386, 10.816, 1.407], [4.557, 10.256, 6.206], [6.465, 9.928, 4.399], [10.167, 6.967, 11.243], [4.813, 6.733, 3.855], [5.057, 7.565, 6.177], [2.865, 3.025, 4.989], [6.705, 3.344, 6.009], [2.482, 3.414, 7.757], [10.285, 6.599, 7.454], [8.189, 0.132, 5.744], [7.781, 6.3, 1.418], [3.095, 4.284, 2.654], [4.504, 7.086, 8.586], [0.599, 3.549, 3.765], [7.911, 7.001, 4.006], [9.891, 1.368, 8.784], [2.977, 4.264, 10.985], [10.426, 6.421, 2.58], [6.091, 8.268, 2.137], [0.597, 9.852, 6.572], [8.952, 9.939, 3.628], [4.776, 9.864, 0.061], [5.707, 1.405, 4.529], [2.193, 7.558, 3.647], [6.458, 4.579, 3.534], [6.852, 2.328, 2.299], [0.284, 3.724, 6.573], [4.197, 2.254, 1.336], [9.27, 4.121, 8.319], [8.178, 5.703, 9.99], [5.949, 3.727, 0.184], [1.325, 2.449, 1.257], [7.209, 6.068, 7.103], [10.381, 4.013, 0.109], [1.512, 5.93, 7.463], [8.21, 8.867, 6.175], [8.692, 9.034, 0.68], [10.945, 7.658, 5.238], [6.397, 7.648, 10.666], [4.971, 0.04, 2.392], [2.537, 8.006, 6.346], [8.407, 2.562, 10.618], [2.032, 5.431, 4.777], [7.048, 1.817, 8.116], [1.796, 0.687, 7.321], [5.808, 0.943, 10.904], [0.549, 8.319, 1.535], [5.593, 4.152, 8.241], [8.461, 7.902, 8.791]], "Si": [[1.158, 4.382, 7.77], [2.131, 4.058, 3.94], [6.032, 2.855, 7.383], [11.22, 6.857, 1.182], [7.924, 9.076, 7.808], [7.975, 9.991, 4.97]], "Ta": [[1.436, 10.288, 8.407], [3.341, 6.805, 5.012], [5.284, 5.894, 7.425], [1.17, 11.049, 5.144], [5.057, 8.125, 0.646], [4.849, 10.905, 4.26], [2.969, 2.045, 6.562], [8.234, 7.216, 11.169], [10.471, 3.074, 5.07], [4.238, 0.388, 0.669], [1.019, 3.908, 0.075], [4.233, 4.122, 1.063], [8.706, 5.942, 8.209], [6.949, 2.816, 4.125], [6.95, 2.156, 0.444], [8.585, 0.962, 7.467], [9.218, 10.442, 1.745], [1.166, 0.734, 0.283], [2.174, 8.962, 2.421], [4.579, 8.914, 7.451], [9.724, 6.61, 4.263], [9.999, 3.038, 9.717], [6.382, 6.375, 2.874], [0.65, 7.556, 6.96]]}}, "structure_relaxed_by_dft": {"cubic_cell_side_angstrom": 11.209, "positions_angstrom": {"O": [[3.142, 7.974, 1.121], [0.478, 2.143, 10.275], [0.873, 10.02, 3.655], [8.017, 0.431, 1.27], [3.583, 9.507, 3.664], [10.795, 11.2, 1.284], [2.903, 0.504, 4.978], [9.687, 4.975, 4.992], [9.347, 2.28, 6.368], [8.796, 2.708, 3.967], [5.068, 5.928, 1.295], [6.287, 9.201, 8.052], [1.032, 5.65, 0.932], [0.607, 10.769, 10.009], [8.63, 10.405, 8.216], [2.842, 0.853, 10.588], [4.714, 1.883, 7.118], [3.15, 9.738, 8.599], [0.723, 8.449, 8.593], [4.079, 5.279, 6.132], [0.045, 1.236, 4.943], [0.531, 4.309, 9.224], [2.371, 10.761, 1.432], [4.542, 10.252, 6.207], [6.431, 9.841, 4.399], [10.141, 6.902, 11.132], [4.777, 6.726, 3.809], [5.026, 7.553, 6.161], [2.906, 3.008, 4.95], [6.668, 3.331, 5.984], [2.498, 3.394, 7.707], [10.245, 6.572, 7.423], [8.142, 0.119, 5.728], [7.757, 6.284, 1.41], [3.118, 4.254, 2.615], [4.431, 7.083, 8.578], [0.619, 3.538, 3.725], [7.84, 7.029, 4.001], [9.959, 1.376, 8.668], [2.987, 4.254, 10.895], [10.349, 6.423, 2.56], [6.013, 8.257, 2.086], [0.526, 9.814, 6.599], [8.93, 9.825, 3.644], [4.706, 9.759, 11.189], [5.67, 1.389, 4.475], [2.116, 7.502, 3.63], [6.409, 4.59, 3.515], [6.79, 2.368, 2.267], [0.291, 3.71, 6.529], [4.199, 2.209, 1.261], [9.235, 4.074, 8.252], [8.124, 5.626, 9.939], [5.948, 3.693, 0.108], [1.351, 2.448, 1.273], [7.158, 6.048, 7.056], [10.346, 4.001, 0.113], [1.535, 5.916, 7.419], [8.194, 8.795, 6.183], [8.675, 8.978, 0.663], [10.904, 7.673, 5.216], [6.38, 7.597, 10.575], [4.945, 11.186, 2.357], [2.534, 8.032, 6.337], [8.422, 2.451, 10.577], [2.049, 5.409, 4.75], [7.052, 1.835, 8.129], [1.771, 0.672, 7.273], [5.8, 0.879, 10.794], [0.496, 8.324, 1.504], [5.569, 4.14, 8.237], [8.438, 7.851, 8.789]], "Si": [[1.176, 4.365, 7.718], [2.157, 4.037, 3.911], [6.019, 2.846, 7.377], [11.158, 6.838, 1.164], [7.898, 9.036, 7.811], [7.94, 9.909, 4.973]], "Ta": [[1.384, 10.264, 8.426], [3.331, 6.817, 4.985], [5.237, 5.88, 7.422], [1.135, 10.995, 5.157], [4.995, 8.013, 0.591], [4.822, 10.832, 4.246], [2.982, 2.013, 6.519], [8.21, 7.185, 11.072], [10.417, 3.092, 5.017], [4.235, 0.326, 0.627], [1.04, 3.912, 0.087], [4.25, 4.088, 1.02], [8.657, 5.887, 8.16], [6.909, 2.822, 4.094], [6.922, 2.098, 0.42], [8.57, 0.969, 7.437], [9.174, 10.371, 1.769], [1.152, 0.729, 0.317], [2.128, 8.926, 2.419], [4.528, 8.898, 7.45], [9.674, 6.64, 4.25], [9.987, 3.016, 9.667], [6.378, 6.386, 2.849], [0.646, 7.544, 6.949]]}}, "run_times": ["melt and quench on the learned potential PET-MAD-S 1.6 (with VASP's single points, to correct its pressure), 3 runs (98 to 102 atoms): 12,726 to 13,471 s each on 4 vCPUs (AMD EPYC).", "r²SCAN+rVV10 relaxation in VASP, 6 runs (98 to 102 atoms): 336 to 1,389 s each on 16 vCPUs (AMD EPYC, Intel Xeon).", "r²SCAN response to a field in VASP, 4 runs (98 to 102 atoms): 1,606 to 3,065 s each on 16 vCPUs (AMD EPYC, Intel Xeon).", "r²SCAN response to a field in VASP (again, by damped steps, as the Born charges had missed their sum rule), 2 runs (98 atoms): 2,196 to 5,161 s each on 16 vCPUs (AMD EPYC, Intel Xeon).", "r²SCAN+rVV10 force constants in VASP, 4 runs (98 to 102 atoms): 528 to 658 s each on 16 vCPUs (AMD EPYC, Intel Xeon).", "r²SCAN+rVV10 elastic constants in VASP, 6 runs (98 to 102 atoms): 761 to 1,243 s each on 16 vCPUs (AMD EPYC, Intel Xeon).", "HSE06 levels in VASP, 4 runs (98 to 102 atoms): 198 to 298 s each on 16 vCPUs (AMD EPYC, Intel Xeon).", "r²SCAN optical spectrum in VASP, 4 runs (98 to 102 atoms): 565 to 1,127 s each on 16 vCPUs (AMD EPYC, Intel Xeon).", "melt and quench on the learned potential PET-MAD-S 1.6, 3 runs (98 to 102 atoms): 3,609 to 7,725 s each on 4 vCPUs (AMD EPYC, Intel Xeon)."]}